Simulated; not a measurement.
{"formula": "Sc2Zr3Fe2", "space_group": "C2/m", "property": "magnetic moments under pressure", "method": {"name": "r²SCAN, from cells of slightly less and more volume with the shape and atoms relaxed, at 0 K", "program": "dft", "known_error": "In our tests of r²SCAN on three strongly magnetic metals, the net moment's fall with pressure was within 12% of the measured one in two of them, but three times too small in YFe₂, and in 29 crystals whose d ln m/d ln V was 1 or more, another meta-GGA found no magnetic order in half, and typically differed by a factor of two in the rest."}, "notes": ["The remaining notes are on the crystal's structure and ground state.", "r²SCAN puts the magnetic metals Cr, Fe and Co too low in energy beside many of their compounds, so one that has been made can seem unstable, most of all where that element is among its competing phases.", "r²SCAN can give a metal moments that are too large, or that the real one lacks, and can choose the wrong order."], "structure": {"cell": {"a": 11.11, "b": 3.379, "c": 8.288, "beta": 116.64}, "sites": [["Sc", "4i", 0.3423, 0, 0.1876], ["Zr", "2a", 0, 0, 0], ["Zr", "4i", 0.1162, 0, 0.4363], ["Fe", "4i", 0.3253, 0, 0.7609]], "relaxed_in": "r²SCAN", "starting_structure": "a calculated one from the Alexandria database"}, "values": {"log_moment_slope_with_log_volume": 2.39, "hydrostatic_bulk_modulus_GPa": 85.9}, "ground_state": {"method": "r²SCAN", "program": "dft", "energy_above_hull_meV_per_atom": 109, "magnetic_order": "antiferromagnetic"}, "notes_on_the_results": {"notes": ["With 2% less and more volume (steps of 0.02 in ln V), and the shape and atoms relaxed, in the same magnetic order, the pressure changes by +1.79 and −1.65 GPa, which is a bulk modulus of 85.9 GPa. Each 1% of volume changes a by 0.40%, b by 0.31% and c by 0.28%, and the angles too.", "The integral of the spin density's size, which is 0.67 μB per atom, changes by −4.79% when squeezed and by +4.76% when stretched, so d ln m/d ln V is 2.39."]}, "run_times": {"this_property": ["r²SCAN relaxation in a fixed cell, 7 runs (7 atoms, 735 k-points, spin-polarised): from 57 s (1 step) to 2.1 min (4 steps) on 16 vCPUs (AMD EPYC), summing to 11 min."]}}